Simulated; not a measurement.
{"material": "amorphous Ga₈₉Sn₁₁ oxide", "nominal_atomic_percent": {"Ga": 34.83, "O": 60.86, "Sn": 4.31}, "how_its_cells_were_made": "The learned potential PET-MAD-S 1.6 cooled 6 melts of about 98 atoms (starting temperature 2800 to 3300 K) at 62 to 72 K/ps, with its pressure corrected to DFT's, to 45% of their starting temperature, and then to 300 K in a few ps. VASP, in r²SCAN+rVV10 without spin, then relaxed each glass's atoms and volume at 0 K. Springs kept the hot anions from pairing. So fast a quench leaves more disorder than a real glass has, and the composition may really crystallise or unmix.", "cell": "Number 6 of 6. One cell's values scatter about the glass's.", "atoms_in_the_cell": {"Ga": 34, "O": 59, "Sn": 4}, "structure": {"method": "A learned potential's quench, last relaxed in r²SCAN+rVV10 by our DFT code.", "cubic_cell_side_angstrom": 10.452, "positions_angstrom": {"Ga": [[5.22, 9.8, 7.41], [2.43, 5.61, 3.68], [7.19, 7.62, 8.37], [3.05, 7.04, 9.04], [4.2, 3.08, 6.25], [8.06, 0.28, 7.32], [9.33, 2.58, 9.17], [3.55, 3.08, 1.85], [5.94, 1.04, 4.89], [4.5, 2.7, 9.09], [7.6, 0.49, 2.56], [1.01, 3.05, 3.93], [9.7, 8.1, 6.36], [5.36, 4.84, 3.92], [1.85, 6.19, 6.42], [10.07, 6.06, 8.87], [1.19, 7.08, 0.82], [10.2, 0.47, 4.86], [4.5, 7.3, 6.04], [10.12, 7.77, 3.13], [9.82, 4.28, 1.19], [6.69, 0.72, 9.95], [3.72, 10.27, 10.06], [4.62, 6.4, 1.27], [6.48, 3.44, 1.3], [10.39, 3.92, 6.45], [7.66, 6.48, 4.28], [9.66, 10.18, 0.3], [1.78, 1.72, 7.83], [1.59, 1.96, 0.4], [2.98, 10.45, 5.24], [7.22, 5.35, 9.93], [7.33, 8.02, 1.33], [4.64, 9.6, 2.23]], "O": [[1.27, 4.54, 5.18], [0.2, 3.11, 0.03], [5.63, 7.99, 7.55], [2.78, 1.4, 1.76], [0.22, 8.61, 1.34], [2.18, 3.92, 2.77], [6.69, 5.66, 8.16], [5.15, 3.33, 2.61], [2.06, 0.77, 9.44], [5.33, 10.42, 0.61], [4.04, 9.17, 6.09], [3.26, 9.67, 3.57], [2.86, 6.83, 5.02], [10.32, 5.83, 0.28], [9.43, 9.95, 6.33], [6.07, 2.52, 10.15], [1.15, 7.41, 9.27], [1.77, 0.22, 6.75], [5.96, 0.03, 3.32], [7.57, 2.29, 2.3], [8.56, 0.84, 4.06], [8.64, 4.47, 5.86], [10.1, 9.91, 8.99], [5.62, 5.12, 0.45], [3.02, 9.32, 1.09], [9.93, 3.74, 2.95], [6.55, 0.01, 6.27], [7.51, 7.2, 10.16], [9.3, 7.14, 4.88], [3.25, 3.14, 10.44], [0.2, 2.58, 7.8], [3.04, 6.55, 0.34], [5.48, 3.3, 7.58], [8.52, 1.24, 10.23], [1.45, 1.16, 4.16], [8.96, 7.33, 7.87], [8.32, 7.29, 2.67], [4.75, 0.71, 8.66], [0.34, 0.77, 1.35], [4.19, 1.43, 5.39], [3.08, 2.93, 7.7], [1.1, 6.6, 2.7], [10.05, 2.46, 5.2], [7.18, 9.78, 8.7], [0.6, 5.34, 7.5], [5.54, 7.95, 1.77], [4.06, 4.4, 5.09], [8.05, 9.72, 1.28], [6.7, 2.71, 5.21], [4.12, 5.81, 2.88], [7.22, 4.82, 3.56], [3.44, 6.3, 7.46], [8.06, 2.07, 7.76], [3.27, 8.9, 8.8], [1.04, 7.99, 6.67], [8.79, 4.4, 8.78], [0.33, 9.36, 3.86], [8.02, 4.41, 0.84], [5.94, 6.57, 5.0]], "Sn": [[7.32, 3.92, 7.24], [1.32, 9.26, 8.23], [1.65, 10.16, 2.44], [8.33, 3.08, 4.07]]}}, "density": {"method": "The volume that VASP's r²SCAN+rVV10 gave after the learned potential's quench.", "known_error": "It was 4% from the measured density (root mean square) in 45 oxide glasses and dense films.", "g_per_cm3": 5.51}, "thermal_conductivity": {"method": "Calculated by the harmonic theory of Allen and Feldman, in r²SCAN+rVV10 without spin, by our plane-wave PAW DFT code. That relaxed the cell's atoms again at its volume, to 0.003 eV/Å, and found its force constants by perturbation theory, at 500 eV and Γ. They were interpolated to 4×4×4 wavevectors, with the long-ranged forces of the Born charges. A mode's diffusivity sums its couplings to the others by the heat flux, and we gave that sum's delta function a Gaussian's standard deviation of 1.1 meV, which is four spacings of the lower half of the modes. The modes have Bose–Einstein statistics, and the structure is frozen at every temperature. Anharmonicity, the long free paths of sound waves, any electrons' heat and a film's interfaces are left out.", "known_error": "It usually reads low, and it failed its check on films. For about 55 bulk oxide glasses at room temperature, it gave a median 0.8 of the measured value, and 0.65 to 1.1 for eight in ten. About a quarter of those were measured as diffusivities, which we multiplied by our own heat capacities. For 19 oxide and nitride films the median was 0.8 too, but that range was 0.5 to 1.6, and it predicted the changes between one laboratory's films no better than assuming none. In–Zn and In–Ga–Zn oxides read 0.45 to 0.75, and no oxide of Hf or Zr could be checked. Other temperatures are nearly unchecked, and the cold values can be much lower still, as Si₃N₄'s was at 100 K.", "at_300_k_w_per_m_k": 0.951, "along_x_y_and_z_at_300_k_w_per_m_k": [1.02, 0.841, 0.99], "by_temperature_w_per_m_k": {"100 K": 0.516, "150 K": 0.694, "200 K": 0.812, "250 K": 0.893, "300 K": 0.951, "400 K": 1.02, "500 K": 1.06, "600 K": 1.08}}, "dielectric_response": {"method": "Perturbation theory in r²SCAN+rVV10 by our DFT code, on a shifted 2×2×2 mesh, with the ions' part from the harmonic modes at Γ. One soft mode can dominate that part in a cell.", "known_error": "These weren't themselves checked against measurements. In 356 oxide cells both constants were a median 2% above those of a method in VASP, whose static constant erred by about 25% against measured oxides. That one was 1.6 to 1.8 times too high for five of nine films with much La or Zr, and only 0.4 to 0.6 of the four highest measured constants, those of Nb₂O₅, SrTa₂O₆, LaLuO₃ and a bismuth borate.", "electronic_dielectric_constant": 3.72, "static_dielectric_constant": 16.5, "mean_born_charges_e": {"Ga": 3.0, "O": -2.0, "Sn": 3.98}}, "run_times": ["r²SCAN+rVV10 relaxation, perturbation theory with a field and Allen–Feldman sums in our DFT code (97 atoms): 495 s on 16 vCPUs (AMD EPYC)."]}